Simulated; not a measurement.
{"formula": "YAl2", "space_group": "Fd-3m", "property": "relaxed structure and ground state", "method": {"name": "PBE", "program": "dft", "in_general": "The crystal is relaxed with density functional theory in a plane-wave PAW code, using PBE, a GGA functional, with spin. DFT starts from a learned potential's guess (PET-MAD or PET-OMat) where that lies near the starting structure, and from the starting structure too where the guess goes far. A few collinear magnetic orders are tried wherever a moment survives, and the relaxation keeps the starting symmetry unless such an order lowers it. All this is at 0 K, for perfectly ordered crystals, without zero-point energy, spin–orbit coupling, a Hubbard U or long-range dispersion forces."}, "structure": {"origin_choice": 2, "cell": {"a": 7.876}, "sites": [["Y", "8a", 0.125, 0.125, 0.125], ["Al", "16d", 0.5, 0.5, 0.5]], "relaxed_in": "PBE", "starting_structure": "a calculated one from the Materials Project", "before_relaxation": {"space_group": "Fd-3m", "origin_choice": 2, "cell": {"a": 7.849}, "sites": [["Y", "8a", 0.125, 0.125, 0.125], ["Al", "16d", 0.5, 0.5, 0.5]]}}, "values": {"volume_Å3_per_atom": 20.36, "density_g_per_cm3": 3.88, "formation_energy_eV_per_atom": -0.538, "band_gap_eV": 0.0, "magnetic_order": "none"}, "notes_on_the_results": {"notes": ["Relaxed YAl₂: space group Fd-3m, 6 atoms in the primitive cell, 20.36 Å³ per atom, 3.88 g/cm³", "Neighbours: Y has 12 Al at 3.27 Å and 4 Y at 3.41 Å. Al has 6 Al at 2.78 Å and 6 Y at 3.27 Å [icosahedron].", "Formation energy: −0.538 eV per atom, from hcp Y (space group P6_3/mmc) and fcc Al (space group Fm-3m).", "Magnetism: no moments. No lower state came from starting with parallel or opposed spins.", "Band gap (PBE): none, so it is a metal. The density of states at the Fermi level, averaged over about 0.1 eV, is 0.68 per eV per atom."]}, "run_times": {"this_calculation": ["PBE single point, 12 runs: from 6 s (6 atoms, 4×4×4 k-mesh, spin-polarised) to 55 s (12 atoms, 256 k-points, spin-polarised, light settings) on 4 vCPUs (Intel Xeon), summing to 2.7 min.", "PBE relaxation (6 atoms, 7×7×7 k-mesh, 4 steps): 7 s on 4 vCPUs (Intel Xeon).", "PBE single point with band energies (6 atoms, 7×7×7 k-mesh, bands at 72 k-points): 6 s on 4 vCPUs (Intel Xeon).", "Together these used 12 vCPU-minutes."]}}